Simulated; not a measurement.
{"property": "how strain changes a hop's barrier", "host": "4H-SiC", "formula": "SiC", "defect": "As on a site of Si paired with a vacancy of Si", "symbol": "As_Si–v_Si", "method": "Plane-wave PAW DFT, in a supercell of 160 sites with one k-point away from Γ, Gaussian smearing of 0.01 eV and no symmetry, at 0 K and without vibrations, dispersion or spin–orbit coupling. The starts are the lowest form and the highest saddle of the lowest path for long-range travel that a search with elastic bands had found in r²SCAN, without strain and with an older build. That path keeps the vacancy within 4.4 Å of the guest. r²SCAN relaxed the atoms to 0.005 eV/Å without strain, and to 0.01 at each strain of the series. The saddle, to twice those forces, came from a minimum-mode search that tested its curvature and order once but not its ends, and was mostly followed by relaxations across that mode and our own Newton steps along it. HSE06, PBEsol and DD-r²SCAN each moved the atoms again, without strain. Each method has its own lattice and elastic constants, and its cutoff's middle is 450 eV in r²SCAN, 390 eV in HSE06, 390 eV in PBEsol and 450 eV in DD-r²SCAN. DD-r²SCAN is a dielectric-dependent global hybrid on r²SCAN, whose 15.1% of exact exchange is the inverse of r²SCAN's optical permittivity. Each relaxed cell was searched for lower electronic states, with an open shell's net spin held. A strained one starts from the unstrained structure and magnetic order, so another form may come lower under strain. Dipoles come from the stress less the perfect supercell's, averaged over the defect's own symmetry. Charged formation energies have Kumagai and Oba's correction, with r²SCAN's static permittivity and its slope in the strain. Their dipoles take the band edge's own slope, in place of the program's estimated offset. A barrier is a plain difference of energies.", "known_error": "This kind missed its check against measurements. The main methods missed five measured migration volumes, all small, by 93% of their mean size on average. Only one was in a host with a gap, germanium, where r²SCAN has the right sign but over twice the size. No saddle's anisotropy was checked. A migration volume can depend on the supercell's size, mostly in oxides and Ge. In r²SCAN a larger supercell changed 13 of 77 migration volumes by over 10% and 0.5 Å³, with a median of 19% among those. Ten of them were among the 32 in oxides, and two among the five in Ge.", "definitions": "Strain and stress are positive in tension. The conventional cell's a lies along x and its b in the plane of x and y, and tensors are listed as xx, yy, zz, yz, xz and xy. The elastic dipole is minus the formation energy's slope in the strain, with the atoms' chemical potentials fixed. The relaxation volume is that energy's slope in the pressure, where 1 Å³ is 6.24 meV/GPa. It's the crystal's change of volume at a fixed number of sites. An atom's listed neighbours are only its nearest, and may leave out bonds that are over about a tenth longer. So these volumes and the series leave out the new site that a vacancy's atom may take elsewhere, which its formation volume and enthalpy would include. A charged defect's values depend on where its electrons go, and have the Fermi level tied to the valence band's top unless they name the conduction band. Where a strain splits either edge, dipoles and slopes take its mean. The barrier is the saddle's energy over the lowest form's, which needn't lie beside it, and leaves out the defect's formation. The migration dipole is the saddle's less the mean over the lowest form's orientations, and a positive migration volume means that pressure raises the barrier. Under biaxial strain the crystal is a film on the named plane with a free face, and under uniaxial stress a bar along the named direction with free sides, both by linear elasticity. Slopes are for the printed orientation under each equivalent plane or direction. The series takes at each sign the one that lowers the energy most, as if the defect could turn, and does so for the form and the saddle separately, so it gives the easiest copy of this hop, which needn't be enough for long-range travel. The barrier's slopes hold only while a strain splits the lowest form's orientations by less than kT.", "notes": ["Another saddle on the path lay within 0.15 eV of this one, and could become the highest under strain.", "Another form lay within 0.15 eV of the lowest, and could fall below it under strain.", "Another path's top lay within 0.15 eV of this saddle, and could come lower under strain.", "This charge needn't be the stable one at a given Fermi level.", "Without strain, one such path runs only within one plane, or any equivalent one, and the search found none as low that spreads further.", "All the methods share a supercell and k-point that needn't have the host's symmetry. Where an unpaired electron has nearly equal orbitals to choose from, that can pick one or turn the dipole.", "PBEsol has no value for the lowest form, since its spin was shared out differently."], "host_crystal": {"space_group": "P6_3mc", "a_b_c_Å": {"r²SCAN": [3.078, 3.078, 10.077], "HSE06": [3.073, 3.073, 10.056], "PBEsol": [3.078, 3.078, 10.075], "DD-r²SCAN": [3.069, 3.069, 10.048]}, "volume_per_atom_Å3": {"r²SCAN": 10.33, "HSE06": 10.28, "PBEsol": 10.33, "DD-r²SCAN": 10.25}, "bulk_modulus_GPa": {"r²SCAN": 227, "HSE06": 233, "PBEsol": 222, "DD-r²SCAN": 235}, "elastic_constants_in_r²SCAN_GPa": {"C11": 524, "C12": 108, "C13": 51, "C33": 573, "C44": 172, "C66": 208}, "band_gap_eV": {"r²SCAN": 2.61, "HSE06": 3.15, "PBEsol": 2.12, "DD-r²SCAN": 3.51}, "gap_under_pressure_meV_per_GPa": {"r²SCAN": 2.2, "HSE06": 2.4, "PBEsol": 1.1, "DD-r²SCAN": 3.0}}, "lowest_form": {"charge": -2, "net_spin_μB": 1, "structure_in_r²SCAN": {"point_group_within_0.04_Å": "1", "in_words": "One As has 4 C at 1.81 to 1.97 Å, and lies on a site of Si, which in the perfect crystal has 4 neighbours at a mean 1.89 Å. A site of Si, which in the perfect crystal has 4 neighbours at a mean 1.89 Å, is empty, with 4 C at 2.05 to 2.09 Å from its middle. The largest moments, in μB, are 0.53 on C.", "nearest_atoms_Å": ["As -1.50 0.01 -0.01", "C -0.14 0.98 -0.70", "C -1.56 -0.01 1.93", "C -1.57 -1.82 -0.63", "C -3.17 0.88 -0.62", "C 1.52 0.00 2.06", "C 1.52 -1.95 -0.69", "C 3.21 0.97 -0.69"]}, "Bader_charges_and_volumes_in_r²SCAN": "As +1.45 e and 10.9 Å³; the perfect host's C -2.89 e and 16.4 Å³; the perfect host's Si +2.89 e and 4.2 Å³", "elastic_dipole_eV": {"r²SCAN": [4.3, 5.4, 14.4, 0.6, 0.4, -2.2], "HSE06": [4.5, 6.1, 14.5, 0.5, 0.4, -2.0], "DD-r²SCAN": [4.4, 6.2, 14.7, 0.5, 0.4, -2.0]}, "relaxation_volume_Å3": {"r²SCAN": 5.7, "HSE06": 5.8, "DD-r²SCAN": 5.8}, "relaxation_volume_with_the_Fermi_level_at_the_conduction_band_Å3": {"r²SCAN": 5.0, "HSE06": 5.0, "DD-r²SCAN": 4.8}}, "saddle": {"charge": -2, "net_spin_μB": 1, "structure_in_r²SCAN": {"point_group_within_0.04_Å": "1", "in_words": "One As has 4 C at 1.91 to 1.96 Å, and lies on a site of Si, which in the perfect crystal has 4 neighbours at a mean 1.89 Å. One Si lies between the sites, with 1 C at 1.77 Å and 1 C at 2.08 Å. A site of Si, which in the perfect crystal has 4 neighbours at a mean 1.89 Å, is empty, with 4 C at 1.95 to 2.04 Å from its middle. A site of Si, which in the perfect crystal has 4 neighbours at a mean 1.89 Å, is empty, with 4 C at 1.91 to 2.01 Å from its middle. The largest moments, in μB, are 0.36 on C, 0.15 on C and 0.14 on C.", "nearest_atoms_Å": ["Si 0.29 -0.75 -0.43", "As -1.61 1.69 0.96", "C 1.57 0.04 0.51", "C -1.63 -0.06 0.21", "C -0.06 2.66 0.35", "C -0.08 -2.68 0.22", "C 1.33 -1.90 -2.08", "C -1.64 1.74 2.91", "C -3.21 2.65 0.35", "C -0.24 0.82 -2.10", "C -0.09 -0.91 3.01", "C 3.10 0.93 -2.17"]}, "Bader_charges_and_volumes_in_r²SCAN": "As +1.35 e and 11.5 Å³; Si +2.53 e and 5.8 Å³", "elastic_dipole_eV": {"r²SCAN": [7.7, 2.6, 6.6, 5.9, 10.4, 4.7], "HSE06": [7.5, 2.6, 5.9, 5.9, 10.6, 4.9], "PBEsol": [6.5, 2.0, 6.0, 5.4, 9.7, 4.4], "DD-r²SCAN": [7.7, 2.6, 6.4, 6.0, 10.6, 4.9]}, "relaxation_volume_Å3": {"r²SCAN": 4.0, "HSE06": 3.7, "PBEsol": 3.5, "DD-r²SCAN": 3.8}, "relaxation_volume_with_the_Fermi_level_at_the_conduction_band_Å3": {"r²SCAN": 3.3, "HSE06": 2.9, "PBEsol": 3.1, "DD-r²SCAN": 2.8}}, "hop": {"largest_moves_between_its_ends": "Si by (1.4, 0.9, -2.5) Å", "barrier_eV": {"r²SCAN": 2.95, "HSE06": 3.0, "DD-r²SCAN": 3.1}, "migration_dipole_eV": {"r²SCAN": [2.9, -2.2, -7.8, 5.9, 10.4, 4.7], "HSE06": [2.3, -2.7, -8.5, 5.9, 10.6, 4.9], "DD-r²SCAN": [2.5, -2.7, -8.3, 6.0, 10.6, 4.9]}, "migration_volume_Å3": {"r²SCAN": -1.7, "HSE06": -2.1, "DD-r²SCAN": -2.0}, "slopes_of_the_barrier": {"meV_per_%_of_biaxial_strain": {"(0 0 1)": {"r²SCAN": -21, "HSE06": -13, "DD-r²SCAN": -13}}, "meV_per_%_of_strain_under_uniaxial_stress": {"[1 0 0]": {"r²SCAN": -39, "HSE06": -35, "DD-r²SCAN": -36}, "[1 1 0]": {"r²SCAN": -42, "HSE06": -42, "DD-r²SCAN": -41}, "[0 1 0]": {"r²SCAN": 56, "HSE06": 62, "DD-r²SCAN": 61}}}, "classical_rates_with_an_assumed_prefactor_of_1e13_per_s": {"at_400_°C": {"log10_of_hops_per_s": {"r²SCAN": -9.0, "HSE06": -9.4, "DD-r²SCAN": -10.2}, "factor_at_1_GPa_of_pressure": {"r²SCAN": 1.2, "HSE06": 1.2, "DD-r²SCAN": 1.2}, "range_of_the_methods_in_decades": 1.1}, "at_1000_°C": {"log10_of_hops_per_s": {"r²SCAN": 1.3, "HSE06": 1.1, "DD-r²SCAN": 0.7}, "factor_at_1_GPa_of_pressure": {"r²SCAN": 1.1, "HSE06": 1.1, "DD-r²SCAN": 1.1}, "range_of_the_methods_in_decades": 0.6}}}, "agreement_of_the_methods": "Each of the defect's volumes and slopes has 3 to 4 methods. Of the 9 that aren't close to zero, they agree on every sign, and their range is a median 11% of the largest size.", "series_in_r²SCAN": {"hydrostatic_pressure": {"volume_change_%": [-1.5, 0.0, 1.5], "pressure_GPa": [3.51, 0.0, -3.3], "lowest_form": {"mean_distance_from_As_to_its_4_nearest_C_Å": [1.906, 1.915, 1.924], "mean_distance_from_an_empty_site_of_Si_to_its_neighbours_Å": [2.035, 2.061, 2.087]}, "saddle": {"mean_distance_from_As_to_its_4_nearest_C_Å": [1.926, 1.935, 1.945], "mean_distance_from_an_empty_site_of_Si_to_its_neighbours_less_any_that_has_left_its_site_Å": [1.961, 1.978, 1.996]}, "barrier_eV": [2.909, 2.945, 2.98]}, "biaxial_strain_on_(0 0 1)": {"strain_%": [-2.0, -1.0, 0.0, 1.0, 2.0], "stress_GPa": [-13.58, -6.51, 0.0, 5.98, 11.45], "volume_change_per_unit_strain": 1.82, "lowest_form": {"mean_distance_from_As_to_its_4_nearest_C_Å": [1.896, 1.906, 1.915, 1.924, 1.934], "mean_distance_from_an_empty_site_of_Si_to_its_neighbours_Å": [1.993, 2.027, 2.061, 2.095, 2.13]}, "saddle": {"mean_distance_from_As_to_its_4_nearest_C_Å": [1.913, 1.924, 1.935, 1.946, 1.958], "mean_distance_from_an_empty_site_of_Si_to_its_neighbours_less_any_that_has_left_its_site_Å": [1.94, 1.958, 1.978, 1.999, 2.022]}, "barrier_eV": [3.007, 2.97, 2.945, 2.927, 2.912]}, "uniaxial_stress_along_[1 0 0]_unless_another_is_named": {"strain_%": [-1.0, 0.0, 1.0], "stress_GPa": [-5.12, 0.0, 4.86], "volume_change_per_unit_strain": 0.73, "lowest_form": {"direction": ["[1 1 0]", null, "[0 1 0]"], "mean_distance_from_As_to_its_4_nearest_C_Å": [1.91, 1.915, 1.92], "mean_distance_from_an_empty_site_of_Si_to_its_neighbours_Å": [2.046, 2.061, 2.073]}, "saddle": {"direction": ["[0 1 0]", null, "[1 1 0]"], "mean_distance_from_As_to_its_4_nearest_C_Å": [1.931, 1.935, 1.94], "mean_distance_from_an_empty_site_of_Si_to_its_neighbours_less_any_that_has_left_its_site_Å": [1.97, 1.978, 1.986]}, "barrier_eV": [2.916, 2.945, 2.928]}}, "run_times": ["r²SCAN relaxation and search for lower states of the perfect supercell, in the DFT code (160 atoms): 68 s on 8 vCPUs (AMD EPYC).", "r²SCAN relaxation and search for lower states, in the DFT code (159 atoms): 513 s on 8 vCPUs (AMD EPYC).", "r²SCAN relaxations and searches for lower states under strain of the perfect supercell, in the DFT code, 4 runs (160 atoms): 83 to 167 s each on 8 vCPUs (AMD EPYC).", "r²SCAN relaxations and searches for lower states under strain, in the DFT code (159 atoms): 1,479 s on 8 vCPUs (AMD EPYC).", "r²SCAN saddle search and search for lower states, in the DFT code (159 atoms): 1,050 s on 8 vCPUs (AMD EPYC).", "r²SCAN saddle searches and searches for lower states under strain, in the DFT code (159 atoms): 1,254 s on 8 vCPUs (AMD EPYC).", "HSE06 relaxation and search for lower states of the perfect supercell, in the DFT code (160 atoms): 23 s on one H100.", "HSE06 relaxation and search for lower states, in the DFT code (159 atoms): 24 s on one H200.", "HSE06 saddle search and search for lower states, in the DFT code (159 atoms): 31 s on one H200.", "PBEsol relaxation and search for lower states of the perfect supercell, in the DFT code (160 atoms): 33 s on 8 vCPUs (AMD EPYC).", "PBEsol relaxation and search for lower states, in the DFT code (159 atoms): 123 s on 8 vCPUs (AMD EPYC).", "PBEsol saddle search and search for lower states, in the DFT code (159 atoms): 168 s on 8 vCPUs (AMD EPYC).", "DD-r²SCAN relaxation and search for lower states of the perfect supercell, in the DFT code (160 atoms): 25 s on one H200.", "DD-r²SCAN relaxation and search for lower states, in the DFT code (159 atoms): 29 s on one H200.", "DD-r²SCAN saddle search and search for lower states, in the DFT code (159 atoms): 31 s on one H200."]}